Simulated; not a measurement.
{"formula": "CoRu3", "space_group": "Pmmn", "property": "magnetic moments under pressure", "method": {"name": "r²SCAN, from cells of slightly less and more volume with the shape and atoms relaxed, at 0 K", "program": "dft", "known_error": "In our tests of r²SCAN on three strongly magnetic metals, the net moment's fall with pressure was within 12% of the measured one in two of them, but three times too small in YFe₂, and in 29 crystals whose d ln m/d ln V was 1 or more, another meta-GGA found no magnetic order in half, and typically differed by a factor of two in the rest."}, "notes": ["The remaining notes are on the crystal's structure and ground state.", "r²SCAN puts the magnetic metals Cr, Fe and Co too low in energy beside many of their compounds, so one that has been made can seem unstable, most of all where that element is among its competing phases.", "r²SCAN can give a metal moments that are too large, or that the real one lacks, and can choose the wrong order."], "values": {"log_moment_slope_with_log_volume": 3.4, "hydrostatic_bulk_modulus_GPa": 290}, "structure": {"origin_choice": 2, "cell": {"a": 4.189, "b": 5.3, "c": 4.617}, "sites": [["Co", "2a", 0.25, 0.25, 0.1615], ["Ru", "2b", 0.25, 0.75, 0.1577], ["Ru", "4e", 0.25, 0.5028, 0.6694]], "relaxed_in": "r²SCAN", "starting_structure": "a calculated one from the Alexandria database"}, "ground_state": {"method": "r²SCAN", "program": "dft", "energy_above_hull_meV_per_atom": 123, "magnetic_order": "antiferromagnetic"}, "notes_on_the_results": {"notes": ["With 2% less and more volume (steps of 0.02 in ln V), and the shape and atoms relaxed, in the same magnetic order, the pressure changes by +6.06 and −5.52 GPa, which is a bulk modulus of 290 GPa. Each 1% of volume changes a by 0.31%, b by 0.34% and c by 0.35%.", "The integral of the spin density's size, which is 0.48 μB per atom, changes by −7.19% when squeezed and by +6.40% when stretched, so d ln m/d ln V is 3.40."]}, "run_times": {"this_property": ["r²SCAN relaxation in a fixed cell, 7 runs (16 atoms, 432 k-points, spin-polarised): from 54 s (1 step) to 1.9 min (4 steps) on 16 vCPUs (AMD EPYC), summing to 10 min."]}}